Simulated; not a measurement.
{"material": "amorphous Hf₀.₈Si₀.₂O₁.₄₅N₀.₃₆ on monolayer MoTe₂", "family": "amorphous insulators on monolayer channels", "design": {"channel": "MoTe2", "host": "Hf", "guest": "Si", "share": 0.2, "nitrogen": 0.2}, "what": "one cell of amorphous Hf₀.₈Si₀.₂O₁.₄₅N₀.₃₆", "formula": "Hf28N12O52Si7", "method": "Quenched from the melt with the learned potential PET-MAD, which also gave the vibrations, and relaxed with its cell in r²SCAN (our DFT code). The gap with vibrations is from one snapshot, so its difference from the gap at rest is noisy. A gap is at Γ. It passes over one filled level for every 20 anions, and up to as many empty ones that are spread over fewer than ten atoms. The optical permittivity is from r²SCAN in VASP.", "check_against_measurements": {"summary": "This method failed its check, against 20 barriers for holes by photoemission on MoS₂ and WS₂ of one or more layers. A change of insulator was 1.31 eV off (root mean square), where 0.5 was allowed and predicting no change gives 1.28. The values were 1.0 eV off, and the worst, one each of TiO₂ and ZnO, 2.5 eV. Three changes of channel on silica were 0.95 eV off, against 0.57. Six conduction edges by internal photoemission were from 0.4 eV too low to 1.4 eV too high. These figures are from before hydrogen was tethered to the anions in the melt. The channel's gap, which the barrier for electrons subtracts, is unchecked, as are the density, the permittivity and the bonds.", "properties": {}}, "caveats": ["By our own rule, a cell is partly crystallised if its cations' strongest Bragg peak is over half a perfect crystal's. Glassy ones have 0.15 to 0.4 of it, and some lie between.", "The hybrid's gaps of these glasses can miss those of real films by about 2 eV either way. Silica's is 9.9 eV against a measured 8.9 (Afanas'ev and Stesmans, 2000)."], "quench_ps": 13.8, "partly_crystallised": false, "density_g_cm3": 7.794, "optical_permittivity_zz": 4.082, "gap_ev": {"r2scan": 3.851, "hse06": 4.814, "dielectric_dependent_pbe0": 5.526, "dielectric_dependent_pbe0_with_vibrations": 5.282}, "cations": {"Hf": {"anions_around": 6.071, "median_bond_angstrom": 2.111}, "Si": {"anions_around": 4.0, "median_bond_angstrom": 1.665}}, "largest_force_left_ev_angstrom": 0.044, "structure_from_learned_potential": {"lattice_angstrom": [[10.971, 0.0, 0.0], [0.0, 10.971, 0.0], [0.0, 0.0, 10.971]], "sites_fractional": [["O", 0.5964, 0.0428, 0.2932], ["Si", 0.865, 0.822, 0.0181], ["N", 0.9576, 0.2063, 0.7052], ["O", 0.1186, 0.6345, 0.2501], ["Hf", 0.5161, 0.6482, 0.3364], ["Si", 0.0644, 0.6283, 0.6323], ["N", 0.4381, 0.2141, 0.8944], ["Hf", 0.1252, 0.4634, 0.2926], ["O", 0.3657, 0.11, 0.6986], ["O", 0.9666, 0.4506, 0.3771], ["Hf", 0.6238, 0.1633, 0.4288], ["O", 0.3844, 0.3435, 0.5833], ["O", 0.0901, 0.4673, 0.9319], ["O", 0.3904, 0.7484, 0.7016], ["N", 0.8774, 0.3642, 0.8795], ["Hf", 0.4379, 0.0729, 0.196], ["Hf", 0.8435, 0.178, 0.8552], ["Hf", 0.3787, 0.9215, 0.6847], ["N", 0.5351, 0.5218, 0.1802], ["Hf", 0.2056, 0.3554, 0.0248], ["O", 0.1475, 0.8383, 0.3506], ["O", 0.5807, 0.3084, 0.0967], ["Si", 0.6456, 0.4482, 0.0984], ["Hf", 0.4295, 0.3745, 0.256], ["N", 0.9567, 0.8691, 0.8998], ["O", 0.3863, 0.9388, 0.0752], ["O", 0.5158, 0.9645, 0.8238], ["O", 0.2856, 0.4613, 0.1676], ["O", 0.0043, 0.009, 0.5087], ["Si", 0.5667, 0.211, 0.9827], ["O", 0.0707, 0.7027, 0.7659], ["O", 0.857, 0.7665, 0.3571], ["Hf", 0.0414, 0.3629, 0.7724], ["N", 0.1042, 0.8807, 0.1033], ["N", 0.7319, 0.8059, 0.65], ["N", 0.6662, 0.2307, 0.8647], ["O", 0.8627, 0.9064, 0.1497], ["O", 0.2506, 0.9109, 0.5426], ["O", 0.1683, 0.1564, 0.0232], ["Si", 0.2297, 0.7833, 0.4641], ["Hf", 0.925, 0.4963, 0.0214], ["Hf", 0.3696, 0.3812, 0.7797], ["Hf", 0.8691, 0.7557, 0.7724], ["O", 0.6145, 0.3325, 0.3595], ["O", 0.5442, 0.434, 0.728], ["N", 0.207, 0.2848, 0.8226], ["Si", 0.6884, 0.9425, 0.6078], ["O", 0.2858, 0.5252, 0.7234], ["Hf", 0.4024, 0.6022, 0.0479], ["Hf", 0.7201, 0.8916, 0.2891], ["O", 0.3052, 0.9898, 0.2888], ["O", 0.2507, 0.7116, 0.0181], ["O", 0.7447, 0.4929, 0.6167], ["O", 0.2594, 0.3571, 0.3728], ["O", 0.3632, 0.2304, 0.1564], ["O", 0.809, 0.2274, 0.4241], ["O", 0.3547, 0.45, 0.9517], ["Hf", 0.0353, 0.0558, 0.1039], ["Hf", 0.1362, 0.808, 0.9098], ["O", 0.6091, 0.2379, 0.5948], ["O", 0.6321, 0.7793, 0.4029], ["O", 0.4313, 0.2014, 0.3921], ["Hf", 0.1523, 0.0333, 0.4104], ["O", 0.3905, 0.7025, 0.2097], ["O", 0.0558, 0.1018, 0.2733], ["O", 0.8338, 0.5965, 0.8442], ["O", 0.0545, 0.3922, 0.1407], ["Hf", 0.8025, 0.4003, 0.3298], ["Si", 0.3197, 0.266, 0.4755], ["O", 0.494, 0.7191, 0.9538], ["O", 0.751, 0.0528, 0.6971], ["O", 0.5529, 0.6185, 0.5512], ["O", 0.7427, 0.001, 0.476], ["O", 0.6382, 0.4961, 0.9595], ["Hf", 0.5616, 0.8774, 0.9871], ["N", 0.1789, 0.6603, 0.5363], ["Hf", 0.8845, 0.1235, 0.5613], ["O", 0.5727, 0.0779, 0.0509], ["Hf", 0.3656, 0.6141, 0.5929], ["O", 0.9278, 0.6837, 0.5966], ["O", 0.4404, 0.4946, 0.409], ["O", 0.3688, 0.7383, 0.4341], ["O", 0.5446, 0.9866, 0.5928], ["O", 0.6992, 0.5418, 0.3879], ["Hf", 0.7216, 0.4503, 0.8049], ["Hf", 0.2782, 0.1234, 0.8679], ["Hf", 0.9928, 0.7607, 0.2292], ["Hf", 0.5828, 0.4337, 0.5401], ["O", 0.2411, 0.9363, 0.8261], ["Hf", 0.55, 0.1342, 0.7418], ["O", 0.0449, 0.4841, 0.6446], ["O", 0.2146, 0.1713, 0.5066], ["N", 0.9179, 0.6826, 0.0744], ["O", 0.8972, 0.1213, 0.0126], ["O", 0.7362, 0.826, 0.9415], ["Hf", 0.7562, 0.6737, 0.5125], ["O", 0.616, 0.8324, 0.1624], ["Hf", 0.2699, 0.8364, 0.177], ["N", 0.7908, 0.4332, 0.1495]]}, "structure_after_r2scan": {"lattice_angstrom": [[10.926, 0.037, 0.047], [0.037, 11.112, 0.086], [0.047, 0.086, 10.871]], "sites_fractional": [["O", 0.5953, 0.0431, 0.2931], ["Si", 0.8636, 0.8261, 0.0162], ["N", 0.9576, 0.2095, 0.7025], ["O", 0.1048, 0.6257, 0.2541], ["Hf", 0.517, 0.6487, 0.3341], ["Si", 0.064, 0.6299, 0.6366], ["N", 0.4397, 0.2132, 0.8933], ["Hf", 0.1215, 0.4564, 0.2952], ["O", 0.3654, 0.1077, 0.7009], ["O", 0.9638, 0.4426, 0.3824], ["Hf", 0.6281, 0.1633, 0.4257], ["O", 0.3861, 0.3315, 0.5846], ["O", 0.089, 0.4636, 0.935], ["O", 0.3914, 0.753, 0.7127], ["N", 0.8782, 0.3636, 0.8772], ["Hf", 0.4371, 0.0804, 0.196], ["Hf", 0.8446, 0.1805, 0.8556], ["Hf", 0.3784, 0.9241, 0.6853], ["N", 0.5343, 0.5245, 0.1776], ["Hf", 0.2081, 0.35, 0.0313], ["O", 0.1519, 0.8346, 0.3474], ["O", 0.5796, 0.3121, 0.097], ["Si", 0.6448, 0.451, 0.0945], ["Hf", 0.4296, 0.3784, 0.2545], ["N", 0.9532, 0.8743, 0.8947], ["O", 0.3878, 0.9479, 0.0713], ["O", 0.5187, 0.9651, 0.8234], ["O", 0.285, 0.4657, 0.1691], ["O", 0.0079, 0.0059, 0.5206], ["Si", 0.5678, 0.2149, 0.9825], ["O", 0.0678, 0.7018, 0.7707], ["O", 0.8571, 0.7669, 0.3567], ["Hf", 0.0436, 0.3613, 0.772], ["N", 0.1044, 0.8822, 0.1015], ["N", 0.7314, 0.8054, 0.648], ["N", 0.667, 0.2349, 0.8616], ["O", 0.8595, 0.9077, 0.1471], ["O", 0.2541, 0.9088, 0.5407], ["O", 0.17, 0.1514, 0.0291], ["Si", 0.2325, 0.7825, 0.464], ["Hf", 0.9226, 0.5036, 0.0109], ["Hf", 0.3691, 0.3794, 0.7808], ["Hf", 0.8657, 0.7547, 0.7746], ["O", 0.6166, 0.3339, 0.3588], ["O", 0.5434, 0.429, 0.7252], ["N", 0.2079, 0.2828, 0.8289], ["Si", 0.6893, 0.9427, 0.6072], ["O", 0.2869, 0.5216, 0.7203], ["Hf", 0.3962, 0.6027, 0.0475], ["Hf", 0.7177, 0.8922, 0.29], ["O", 0.3047, 0.9927, 0.2867], ["O", 0.249, 0.7154, 0.0175], ["O", 0.7443, 0.4913, 0.614], ["O", 0.2603, 0.3565, 0.3757], ["O", 0.3589, 0.2372, 0.1531], ["O", 0.8114, 0.2241, 0.4185], ["O", 0.3546, 0.4504, 0.9519], ["Hf", 0.0335, 0.0558, 0.1075], ["Hf", 0.1324, 0.8112, 0.9097], ["O", 0.6126, 0.2358, 0.5915], ["O", 0.6316, 0.7774, 0.4022], ["O", 0.4337, 0.2024, 0.3861], ["Hf", 0.1524, 0.0281, 0.4132], ["O", 0.3856, 0.7031, 0.2101], ["O", 0.0475, 0.0931, 0.2793], ["O", 0.8333, 0.5926, 0.8471], ["O", 0.0598, 0.3784, 0.147], ["Hf", 0.8015, 0.4005, 0.3266], ["Si", 0.3215, 0.2611, 0.4742], ["O", 0.4924, 0.7223, 0.9577], ["O", 0.7516, 0.051, 0.6964], ["O", 0.554, 0.6168, 0.5511], ["O", 0.7454, 0.9996, 0.4735], ["O", 0.6339, 0.4955, 0.9533], ["Hf", 0.5602, 0.8767, 0.9874], ["N", 0.1815, 0.665, 0.5432], ["Hf", 0.8858, 0.1226, 0.5616], ["O", 0.5751, 0.0837, 0.0526], ["Hf", 0.3705, 0.6239, 0.6019], ["O", 0.9268, 0.6826, 0.5989], ["O", 0.4432, 0.4942, 0.4083], ["O", 0.373, 0.7384, 0.4365], ["O", 0.5453, 0.9887, 0.591], ["O", 0.7007, 0.5432, 0.3841], ["Hf", 0.7212, 0.446, 0.8012], ["Hf", 0.2792, 0.1212, 0.872], ["Hf", 0.9938, 0.759, 0.2275], ["Hf", 0.5813, 0.4318, 0.5369], ["O", 0.2395, 0.938, 0.8267], ["Hf", 0.5506, 0.1346, 0.7414], ["O", 0.0467, 0.4869, 0.6473], ["O", 0.2173, 0.165, 0.5026], ["N", 0.9201, 0.6883, 0.0695], ["O", 0.8972, 0.126, 0.0153], ["O", 0.7347, 0.8234, 0.9396], ["Hf", 0.7568, 0.6727, 0.5107], ["O", 0.6121, 0.8339, 0.1646], ["Hf", 0.2737, 0.8428, 0.1731], ["N", 0.7919, 0.4381, 0.1441]]}, "run_times": ["r²SCAN and HSE06 on the channel in our DFT code, 2 runs (3 to 12 atoms): 17 to 235 s each on 16 vCPUs (AMD EPYC, Intel Xeon).", "melt, quench and vibrations of the glass with PET-MAD, 6 runs (99 atoms): 924 to 2,653 s each on 4 vCPUs (AMD EPYC, Intel Xeon).", "r²SCAN relaxation of the glass in our DFT code, 6 runs (99 atoms): 152 to 981 s each on 16 vCPUs (AMD EPYC, Intel Xeon).", "levels of the glass in our DFT code, once with HSE06 and twice with dielectric-dependent PBE0, 6 runs (99 atoms): 371 to 793 s each on 16 vCPUs (AMD EPYC, Intel Xeon).", "melt and quench of the film with PET-MAD, 16 runs (153 atoms): 933 to 1,965 s each on 4 vCPUs (AMD EPYC, Intel Xeon).", "relaxation of the sheet on the film with PET-MAD and D3, 16 runs (189 atoms): 370 to 1,001 s each on 4 vCPUs (AMD EPYC, Intel Xeon).", "r²SCAN+rVV10 relaxation of the stack in our DFT code, 16 runs (189 atoms): 131 to 478 s each on 16 vCPUs (AMD EPYC, Intel Xeon)."]}